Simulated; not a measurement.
{"formula": "LaP5", "space_group": "P2_1/m", "property": "Bader charges", "method": {"name": "r²SCAN, with Bader's analysis of the density", "program": "our DFT code", "known_error": "In our tests on over 100 crystals, our DFT code's and VASP's mean charges of an element differed by 0.01 e in the median, and by about 0.3 e at most, in perchlorates, where our DFT code's match a calculation with all the electrons."}, "notes": ["Sites are numbered by element in the order of the structure's list, and are given only where an element's atoms differ by 0.05 e or more.", "A Bader charge is not an oxidation state: in a salt it's usually smaller, and in an alloy it also counts how the atoms share the space.", "Our own script averages the atoms' charges, and gives any maximum of the density on a bond between two like atoms of a non-metal or metalloid to those atoms."], "caution": "The crystal's structure or ground state is in some doubt; see the notes after the results.", "values": {"mean_charges_e": {"La": 1.78, "P": -0.36}, "charges_of_unlike_sites_e": {"P1": -0.5, "P2": -0.49, "P3": -0.49, "P4": -0.46, "P5": -0.19, "P6": -0.15}, "mean_basin_volumes_Å3": {"La": 21.9, "P": 21.9}}, "structure": {"cell": {"a": 5.574, "b": 9.707, "c": 10.031, "beta": 104.21}, "sites": [["La", "2e", 0.1195, 0.25, 0.4739], ["La", "2e", 0.1462, 0.25, 0.9949], ["P", "2e", 0.5634, 0.25, 0.3442], ["P", "2e", 0.5879, 0.25, 0.8555], ["P", "4f", 0.0854, 0.5338, 0.8423], ["P", "4f", 0.1284, 0.5406, 0.3606], ["P", "4f", 0.4444, 0.5848, 0.8089], ["P", "4f", 0.4713, 0.5932, 0.3093]], "relaxed_in": "r²SCAN", "starting_structure": "a calculated one from the Materials Project"}, "ground_state": {"method": "r²SCAN", "program": "our DFT code", "energy_above_hull_meV_per_atom": 0, "magnetic_order": "none"}, "notes_on_the_results": {"notes": ["The remaining notes are on the crystal's structure and ground state.", "In r²SCAN, a gap as narrow as this crystal's is often half the real one, or less."]}, "run_times": {"this_property": ["Our DFT code, r²SCAN single point with Bader charges (24 atoms, 72 k-points): 12 s on 16 vCPUs (AMD EPYC)."]}}